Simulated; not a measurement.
{"formula": "HoIr2Si2", "space_group": "P4/nmm", "property": "surface energy and work function", "of": {"face": "(0 0 1)", "terminations": ["Ho, with Ir at 1.15 Å beneath it as cut", "Si, with 2 Ir at 1.28 Å beneath it as cut"]}, "method": {"name": "r²SCAN on a slab", "program": "our DFT code", "known_error": "In our r²SCAN tests, work functions were 0.2 eV too low on average and up to 0.7 (37 faces of 16 crystals), and five elements' mean surface energies within 21% of measurement; compounds' are untested."}, "notes": ["The surface stress is rough: in our test on one face of a metal, it went from 0.8 to 1.9 N/m with the mesh and the thickness.", "The cut breaks 23.9 Ho–Ir (3.22 Å), 23.9 Ho–Si (3.14 Å) and 6.0 Ir–Si (2.35 Å) bonds per nm², for the two new faces together.", "The slab's two sides differ, so its energy and stress are their means, and any pair of numbers is in the order of the terminations.", "The slab is bare and stoichiometric. A learned potential (PET-OMat) chose its cut and starting positions, from which r²SCAN relaxed it, with its middle held. A reconstruction may have been missed, and no other thickness was tried.", "The values leave out spin–orbit coupling.", "The remaining notes are on the crystal's structure and ground state.", "A real form can lie above another if it is made at high pressure or temperature. DFT can also misrank two forms, as r²SCAN puts rutile above anatase, and hcp Co above bcc.", "Ho is calculated as trivalent, with its 4f electrons held in the core, so their moment and levels are left out. Its PAW file is pslibrary's, regenerated with an added f projector that was set by agreement with VASP.", "The ground state's values with spin–orbit coupling are our DFT code's without it, plus the changes that VASP finds in r²SCAN, since our DFT code can't add it with our PAW files that hold 4f electrons in the core."], "caution": "The crystal's structure or ground state is in some doubt; see the notes after the results.", "values": {"mean_surface_energy_J_per_m2": 1.87, "work_function_eV": [2.54, 5.06], "mean_tensile_surface_stress_averaged_over_directions_N_per_m": 0.7, "outer_atoms_move_out_from_slab_middle_A": [{"Ho": -0.25}, {"Si": -0.12}]}, "structure": {"origin_choice": 2, "cell": {"a": 4.093, "c": 9.807}, "sites": [["Ho", "2c", 0.25, 0.25, 0.2536], ["Ir", "2a", 0.75, 0.25, 0], ["Ir", "2c", 0.25, 0.25, 0.6296], ["Si", "2b", 0.75, 0.25, 0.5], ["Si", "2c", 0.25, 0.25, 0.8693]], "relaxed_in": "r²SCAN", "starting_structure": "a calculated one from the Materials Project", "slab": {"atoms": 20, "thickness_A": 19.6, "surface_cell": {"a": 4.09, "b": 4.09, "gamma": 90.0}}}, "ground_state": {"method": "r²SCAN", "program": "our DFT code", "energy_above_hull_meV_per_atom": 29, "magnetic_order_without_4f_moments": "none"}, "notes_on_the_results": {"notes": ["Another cut of this face gives 2.0 J/m², as the mean of its two sides.", "The remaining notes are on the crystal's structure and ground state.", "The crystal lies 29 meV per atom above another structure of this formula, one from the Materials Project in space group I4/mmm."]}, "run_times": {"this_property": ["The learned potential PET-OMat, first guess at the structure, which DFT may not use (10 atoms): 13 s on 4 vCPUs (AMD EPYC).", "The learned potential PET-OMat, screening and relaxations of candidate slabs, 4 runs (at most 112 atoms): from 46 s (1 face) to 5.7 min (13 faces) on 16 vCPUs (AMD EPYC), summing to 8.8 min.", "Our DFT code, r²SCAN relaxation in a fixed cell, 5 runs (cell with vacuum): from 34 s (20 atoms, 81 k-points, 5 steps) to 2.4 min (30 atoms, 36 k-points, 5 steps) on 16 vCPUs (Intel Xeon), summing to 6.9 min.", "Our DFT code, r²SCAN single point, 9 runs: from 14 s (10 atoms, 1,372 k-points) to 1.8 min (30 atoms, 84 k-points, cell with vacuum) on 16 vCPUs, summing to 6.7 min.", "Together these used 6.0 vCPU-hours.", "These runs were for 5 cuts of its faces together."]}}